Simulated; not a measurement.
{"formula": "Mg4SnGe", "space_group": "P4/mmm", "property": "relaxed structure and formation energy", "method": {"name": "r²SCAN", "program": "dft", "known_error": "On alloys and other crystals with few anions or none in our tests, it missed measured formation enthalpies by 0.05 eV per atom and volumes by 1.5% on average. Its competing phases and elements may have used any of our builds. Put on one zero, their energies agreed within 0.13 meV per atom in nine of ten, but about one magnetic run in fifty ended in another state."}, "notes": ["A learned potential took the relaxation's first steps, and DFT finished it. No distortion of lower symmetry was looked for, except any that an order of spins or orbitals brings, so the crystal may be unstable against one.", "The values with spin–orbit coupling rest on a further run, with no atom moved. All the others leave it out.", "The hull is built from a list of measured and predicted phases of these elements, in the same method. Most of those were relaxed by a learned potential and then loosely by DFT, which in a few left the potential's cell as it was.", "The formation energy is relative to hcp Mg, grey Sn and diamond Ge.", "Its two gaps alone don't show whether spin–orbit coupling has inverted the bands.", "With spin–orbit coupling a gap in r²SCAN is usually too narrow, unless the bands are inverted, so it needn't be nearer the real one than the gap without."], "caution": "Some of these results are doubtful; see the notes after them.", "structure": {"cell": {"a": 4.637, "c": 6.594}, "sites": [["Mg", "4i", 0, 0.5, 0.2598], ["Sn", "1a", 0, 0, 0], ["Ge", "1d", 0.5, 0.5, 0.5]], "relaxed_in": "r²SCAN", "before_relaxation": {"source": "a calculated one from the Alexandria database", "space_group": "P4/mmm", "cell": {"a": 4.666, "c": 6.645}, "sites": [["Mg", "4i", 0, 0.5, 0.2604], ["Sn", "1a", 0, 0, 0], ["Ge", "1d", 0.5, 0.5, 0.5]]}}, "values": {"formation_energy_eV_per_atom": -0.288, "energy_above_hull_meV_per_atom": 17, "cohesive_energy_eV_per_atom": 2.62, "band_gap_eV": 0.23, "gap_is_direct": true, "least_direct_gap_eV": 0.23, "density_g_per_cm3": 3.38, "volume_Å3_per_atom": 23.63, "magnetic_order": "none", "formation_energy_with_spin_orbit_eV_per_atom": -0.289, "band_gap_with_spin_orbit_eV": 0.11, "least_direct_gap_with_spin_orbit_eV": 0.11, "dimensions_of_bonding": 3, "is_polar": false, "nearest_neighbours_Å": {"Mg–Ge": 2.81, "Mg–Sn": 2.88}, "neighbours": {"Mg": "2 Ge at 2.81 Å, 2 Sn at 2.88 Å and 6 Mg (1 at 3.17, 4 at 3.28 and 1 at 3.43 Å)", "Sn": "8 Mg at 2.88 Å [cube]", "Ge": "8 Mg at 2.81 Å [cube]"}, "lowest_mixture_of_other_formulas": [{"formula": "Mg2Ge", "space_group": "Fm-3m", "share_of_atoms": 0.5, "formation_energy_eV_per_atom": -0.351, "structure_is_from": "the Materials Project"}, {"formula": "Mg2Sn", "space_group": "Fm-3m", "share_of_atoms": 0.5, "formation_energy_eV_per_atom": -0.26, "structure_is_from": "the Materials Project"}], "energy_above_that_mixture_meV_per_atom": 17}, "notes_on_the_results": {"notes": ["With a gap as narrow as this crystal's, r²SCAN can put the wrong valley lowest, as it does in Ge.", "Another structure of this formula, one built by analogy with a form of Mg₄GeSi, in space group R-3m, is level with the crystal, and has nearly the same volume.", "No moments survive from a start with parallel spins.", "The band gap is direct, at Γ.", "In r²SCAN, a gap as narrow as this crystal's is often half the real one, or less."]}, "run_times": {"relaxation_and_ground_state": ["The learned potential PET-MAD, first guess at the structure, which DFT may not use (6 atoms): 12 s on 4 vCPUs (AMD EPYC).", "r²SCAN single point, 5 runs (6 atoms): from 5 s (96 k-points, light settings) to 8 s (64 k-points, spin-polarised) on 4 vCPUs (AMD EPYC), summing to 32 s.", "r²SCAN relaxation (6 atoms, 150 k-points, 4 steps): 9 s on 4 vCPUs (AMD EPYC).", "r²SCAN single point with band energies, 3 runs (6 atoms, 150 k-points): from 5 s (bands at 3 k-points) to 9 s (bands at 90 k-points) on 4 vCPUs (AMD EPYC), summing to 20 s.", "r²SCAN+SOC single point with band energies (6 atoms, 96 k-points, bands at 11 k-points): 11 s on 4 vCPUs (AMD EPYC).", "r²SCAN+SOC single point with band energies (6 atoms, 96 k-points, with a search for the band edges over many further k-points): 5 s on 16 vCPUs (AMD EPYC).", "Together these used 6.9 vCPU-minutes."]}}